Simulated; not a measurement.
{"formula": "K2AgTaS4", "space_group": "Fddd", "property": "electric field gradients and quadrupole couplings", "method": {"name": "r²SCAN+rVV10", "program": "dft", "known_error": "In our tests on 74 crystals, 83 quadrupole couplings of various elements lay typically 10% from the measured ones, and within 25% four times in five, though small ones can be far off."}, "notes": ["The gradients are for atoms at rest. Vzz is the tensor's principal value of largest size. A coupling is the size of eQVzz/h, for the isotope's tabulated quadrupole moment Q (Stone, IAEA, INDC(NDS)-0833, 2021).", "Spin–orbit coupling is left out, which can move the gradients at and beside Ta. In our tests it moved some heavy elements' by next to nothing, and Bi's in Bi₂Se₃ by over half.", "The remaining notes are on the crystal's structure and ground state.", "r²SCAN+rVV10 puts Cu's and Ag's filled d levels too high, so such a compound's gap is typically 0.6 to 1.1 eV too narrow, and can close."], "values": {"sites": {"K": {"Vzz_1e21_V_per_m2": 0.79, "asymmetry": 0.61, "Vzz_axis": "at 58° to its shortest bond (to S)", "isotope": "39K", "quadrupole_coupling_size_MHz": 1.15, "highest_NQR_line_MHz": 0.608}, "Ag": {"Vzz_1e21_V_per_m2": -5.2, "asymmetry": 0.2}, "Ta": {"Vzz_1e21_V_per_m2": -6.2, "asymmetry": 0.05, "isotope": "181Ta", "quadrupole_coupling_size_MHz": 475, "highest_NQR_line_MHz": 102}, "S": {"Vzz_1e21_V_per_m2": 5.24, "asymmetry": 0.2, "isotope": "33S", "quadrupole_coupling_size_MHz": 8.79, "highest_NQR_line_MHz": 4.42}}}, "structure": {"origin_choice": 2, "cell": {"a": 5.907, "b": 13.071, "c": 22.381}, "sites": [["K", "16g", 0.125, 0.125, 0.4434], ["Ag", "8a", 0.125, 0.125, 0.125], ["Ta", "8b", 0.125, 0.125, 0.625], ["S", "32h", 0.0889, 0.2704, 0.9343]], "relaxed_in": "r²SCAN+rVV10", "starting_structure": "a measured one from the Crystallography Open Database"}, "ground_state": {"method": "r²SCAN+rVV10", "program": "dft", "energy_above_hull_meV_per_atom": 0, "magnetic_order": "none"}, "run_times": {"this_property": ["r²SCAN+rVV10 single point with electric field gradients (16 atoms, 120 k-points): 9 s on 16 vCPUs (AMD EPYC)."]}}